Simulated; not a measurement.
{"formula": "MnNi4Ga", "space_group": "C2/m", "property": "plasma frequency and Fermi velocity", "method": {"name": "r²SCAN", "program": "The DFT code and BoltzTraP2 26.3.1", "known_error": "In our tests on 28 metals, its plasma frequencies missed the measured ones by 13% in the median and were mostly too high, most of all in the magnets Fe and FeSn, at 1.7 and 2.6 times the measured."}, "notes": ["BoltzTraP2 interpolated the bands from 2944 irreducible k-points. The sums over the Fermi surface are at 300 K, without spin–orbit coupling. The plasma frequency is Drude's, unscreened. All electrons are taken to have one mean free path λ, which isn't calculated. Correlations that make electrons heavier are left out.", "These are the figures of the magnetic order that is given, and can change much with that order.", "The remaining notes are on the crystal's structure and ground state.", "r²SCAN can give a metal moments that are too large, or that the real one lacks, and can choose the wrong order."], "values": {"plasma_frequency_eV": 3.56, "rms_fermi_velocity_1e5_m_per_s": 2.96, "resistivity_times_mean_free_path_1e-16_ohm_m2": 12.4, "lowest_plasma_frequency_eV": 2.59, "highest_plasma_frequency_eV": 4.13, "resistivity_times_mean_free_path_along_best_axis_1e-16_ohm_m2": 9.39, "resistivity_times_mean_free_path_along_worst_axis_1e-16_ohm_m2": 23.1}, "structure": {"cell": {"a": 8.069, "b": 3.451, "c": 5.166, "beta": 108.55}, "sites": [["Mn", "2a", 0, 0, 0], ["Ni", "4i", 0.3321, 0, 0.1656], ["Ni", "4i", 0.3344, 0, 0.6651], ["Ga", "2c", 0, 0, 0.5]], "relaxed_in": "r²SCAN", "starting_structure": "a calculated one from the Alexandria database"}, "ground_state": {"method": "r²SCAN", "program": "dft", "energy_above_hull_meV_per_atom": 71, "magnetic_order": "antiferromagnetic"}, "notes_on_the_results": {"notes": ["The plasma frequency is 4.13 eV at 6° from the normal to the ab plane, 3.78 along b and 2.59 at 6° from a, with a root mean square of 3.56. On their own k-mesh, these sums have 0.63 states per eV and atom at the Fermi level.", "The resistivity times λ is 9.39 × 10⁻¹⁶ Ω m² at 4° from the normal to the ab plane, 10.9 along b and 23.1 at 4° from a, with a harmonic mean of 12.4."]}, "run_times": {"this_property": ["r²SCAN single point with band energies, 15 runs (12 atoms, 600 k-points, spin-polarised): from 22 s (bands at 140 k-points) to 54 s (bands at 421 k-points) on 16 vCPUs (AMD EPYC), summing to 11 min.", "BoltzTraP2, band interpolation and Boltzmann transport, 4 runs (12 atoms, 20 bands): from 8 s (140 irreducible k-points) to 80 s (2,944 irreducible k-points) on 4 vCPUs (AMD EPYC), summing to 1.9 min.", "Together these used 3.0 vCPU-hours."]}}